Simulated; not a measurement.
{"formula": "Sr2MgPt4Sn3", "space_group": "P-4m2", "property": "optical response and colour of a metal", "method": {"name": "r²SCAN", "program": "dft", "known_error": "In our tests on 21 metals, its reflectance near 633 nm missed the measured one by 4 percentage points in the median, but by 19 to 28 in copper, TiN and AuAl₂, and in an earlier test by 38 in VN."}, "notes": ["The spectrum is that of independent particles, without local fields or spin–orbit coupling. The free electrons' damping isn't calculated, but taken as 0.1 eV. The transitions between bands are smeared by 0.1 eV, and their lifetimes, which would smooth peaks and dips, are left out.", "A reflectance is a flat surface's at normal incidence, and the colour is that of its mirror reflection in daylight. They and ε are means over polarisations. The film is free-standing and has that mean ε, and the sunlight is AM1.5G. The sphere is far smaller than the wavelength, and a value for a range is a mean over photon energy. The dip is the lowest clear local minimum from 390 to 750 nm, and its place is only rough.", "The lowest plasmon is taken as the first energy at which ε₁ rises through zero with an ε₂ under 2, or under 5 if that zero is sharp. The strongest peak of energy loss can lie far higher. Over 8 eV ε₁ often grazes zero, so the plasmon can be many eV wide, and another zero could have counted. Its energy hasn't been tested against measurement."], "values": {"unscreened_plasma_energy_of_free_electrons_eV": 4.46, "least_unscreened_plasma_energy_over_polarisations_eV": 3.73, "polarisation_of_plasmon_and_onset": "across c", "lowest_plasmon_eV": 11.99, "interband_onset_eV": null, "reflectance_percent": {"450 nm": 43, "550 nm": 57, "633 nm": 55, "650 nm": 58}, "permittivity_at_633_nm": {"ε1": -5.5, "ε2": 9.0}, "dip_in_reflectance": {"wavelength_nm": 610, "reflectance_percent": 53}, "interband_ε2": {"0.5 eV": 75, "0.75 eV": 48, "1 eV": 29, "1.25 eV": 19, "1.5 eV": 16, "2 eV": 8.8, "3 eV": 8.3, "5 eV": 5.6}, "plasmonic_quality_−ε1/ε2_at_633_nm": 0.62, "colour_CIELAB": {"L*": 79, "a*": -7, "b*": 11, "C*": 13}, "sunlight_absorbed_by_an_opaque_piece_percent": 37, "daylight_through_a_10_nm_film_percent": 39, "width_of_hyperbolic_range_eV": 0.0, "absorption_of_a_small_sphere_in_water_um2_per_um3": {"400 to 700 nm": 28, "700 to 1350 nm": 6.5}, "mean_interband_ε2_from_800_to_2500_nm": 34}, "structure": {"cell": {"a": 4.592, "c": 10.83}, "sites": [["Sr", "2g", 0, 0.5, 0.2566], ["Mg", "1a", 0, 0, 0], ["Pt", "1c", 0.5, 0.5, 0.5], ["Pt", "1d", 0, 0, 0.5], ["Pt", "2g", 0, 0.5, 0.8699], ["Sn", "1b", 0.5, 0.5, 0], ["Sn", "2g", 0, 0.5, 0.6262]], "relaxed_in": "r²SCAN", "starting_structure": "a calculated one from the Alexandria database"}, "ground_state": {"method": "r²SCAN", "program": "dft", "energy_above_hull_meV_per_atom": 26, "magnetic_order": "none"}, "notes_on_the_results": {"notes": ["The free electrons' plasma energy is 4.46 eV (4.8 across c and 3.7 along c). The plasmon is given for light polarised across c, where the crystal conducts best. That polarisation's ε₁ first rises through zero at 2.01 eV, but with an ε₂ of 9.6 that is too damped to count as a plasmon. The lowest zero that is sharp, or has little loss, is the plasmon at 11.99 eV.", "For light polarised across c, the ε₂ of the transitions between bands is already over 1 at 0.3 eV, the lowest energy that is looked at, so no onset is given. A clear window, in which it stays under 1 just above the plasmon, is looked for only where the plasmon lies under 5 eV.", "At 633 nm, by axis, ε is −1.2 + 9.2i across c and −14 + 8.6i along c. Depending on the polarisation, it reflects 44% across c and 78% along c, a contrast of 34 points.", "Between 0.5 and 5 eV, a small sphere of it in water absorbs with its most prominent peak at 2.67 eV, where its cross-section for each volume is 46 μm² per μm³ and ε is −3.2 + 3.6i for the polarisation that absorbs most. By 5 eV that cross-section has risen further, to 60. The sphere's plasmon needs ε₁ near −3.5 and a small ε₂.", "From 3.47 eV to 4.36 eV, ε₁ is negative for one polarisation and positive for another, and that is the widest of several such stretches. But to count as hyperbolic it has to be larger in size than ε₂ in both, and no such range is 0.05 eV wide. Within that stretch it comes nearest at 3.76 eV, where ε is −1.7 + 6.2i across c and 1.9 + 4.9i along c."]}, "run_times": {"this_property": ["r²SCAN single point with independent-particle optics (10 atoms, 256 k-points, 128-point k-mesh for the optics, 171 bands, k·p interpolation between the k-points): 2.5 min on 4 vCPUs (AMD EPYC)."]}}